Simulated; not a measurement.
{"formula": "YRuSi", "space_group": "Pnma", "property": "Raman spectrum", "method": {"name": "harmonic modes at Γ, from force constants by perturbation theory in r²SCAN", "program": "The DFT code, with our own scripts for the modes and their symmetries", "known_error": "In our tests on 8 metals, half of 23 measured Raman lines were met within 2.1%, but three were 13 to 15% off."}, "notes": ["Only a few kinds of bond are examined in naming a mode's motion, so it may also stretch others.", "The lines' areas aren't calculated.", "The k-points can move a metal's low modes far: in our tests a denser mesh raised one by half in one metal, and made a large imaginary one real in another.", "The remaining notes are on the crystal's structure and ground state.", "A real form can lie above another if it is made at high pressure or temperature. DFT can also misrank two forms, as r²SCAN puts rutile above anatase, and hcp Co above bcc."], "caution": "Some of these results are doubtful; see the notes after them.", "structure": {"cell": {"a": 6.997, "b": 4.322, "c": 7.084}, "sites": [["Y", "4c", 0.0138, 0.25, 0.1871], ["Ru", "4c", 0.3477, 0.25, 0.9329], ["Si", "4c", 0.1942, 0.25, 0.6054]], "relaxed_in": "r²SCAN", "starting_structure": "a calculated one from the Materials Project"}, "values": {"lines_allowed_by_symmetry": 18, "strongest_line_cm-1": null, "strongest_line_percent_of_area": null, "strongest_line_efficiency_1e-9_per_cm_per_sr": null, "total_efficiency_1e-9_per_cm_per_sr": null, "lines": [{"frequency_cm-1": 121, "symmetry": "Ag", "kinetic_energy_and_motion": "Y 97%"}, {"frequency_cm-1": 129, "symmetry": "B3g", "kinetic_energy_and_motion": "Ru 80%, Y 17%"}, {"frequency_cm-1": 131, "symmetry": "B2g", "kinetic_energy_and_motion": "Y 75%, Ru 17%"}, {"frequency_cm-1": 136, "symmetry": "Ag", "kinetic_energy_and_motion": "Ru 90%"}, {"frequency_cm-1": 139, "symmetry": "B1g", "kinetic_energy_and_motion": "Ru 46%, Y 44%"}, {"frequency_cm-1": 155, "symmetry": "B1g", "kinetic_energy_and_motion": "Ru 52%, Y 47%"}, {"frequency_cm-1": 162, "symmetry": "Ag", "kinetic_energy_and_motion": "Y 49%, Ru 48%"}, {"frequency_cm-1": 163, "symmetry": "B2g", "kinetic_energy_and_motion": "Ru 89%"}, {"frequency_cm-1": 174, "symmetry": "Ag", "kinetic_energy_and_motion": "Ru 49%, Y 40%"}, {"frequency_cm-1": 183, "symmetry": "B2g", "kinetic_energy_and_motion": "Y 73%, Ru 26%"}, {"frequency_cm-1": 183, "symmetry": "B3g", "kinetic_energy_and_motion": "Y 83%, Ru 16%"}, {"frequency_cm-1": 189, "symmetry": "B2g", "kinetic_energy_and_motion": "Ru 64%, Y 33%"}, {"frequency_cm-1": 252, "symmetry": "Ag", "kinetic_energy_and_motion": "Si 86%; stretches Ru–Si"}, {"frequency_cm-1": 279, "symmetry": "B2g", "kinetic_energy_and_motion": "Si 89%; stretches Ru–Si"}, {"frequency_cm-1": 309, "symmetry": "B3g", "kinetic_energy_and_motion": "Si 96%; stretches Ru–Si"}, {"frequency_cm-1": 324, "symmetry": "B1g", "kinetic_energy_and_motion": "Si 89%; stretches Ru–Si"}, {"frequency_cm-1": 346, "symmetry": "Ag", "kinetic_energy_and_motion": "Si 93%; stretches Ru–Si"}, {"frequency_cm-1": 353, "symmetry": "B2g", "kinetic_energy_and_motion": "Si 97%; stretches Ru–Si"}], "optical_modes_by_where_symmetry_allows_them": {"Raman": "6Ag + 3B1g + 6B2g + 3B3g", "infrared": "5B1u + 2B2u + 5B3u", "neither Raman nor infrared": "3Au"}}, "ground_state": {"method": "r²SCAN", "program": "dft", "energy_above_hull_meV_per_atom": 20, "magnetic_order": "none"}, "notes_on_the_results": {"notes": ["In r²SCAN the crystal has no gap, so any laser would be in resonance.", "A separate calculation of its harmonic spectrum, by frozen waves, found no imaginary mode at its own wavevectors.", "The remaining notes are on the crystal's structure and ground state.", "The crystal lies 20 meV per atom above another structure of this formula, one built by analogy with a form of GdRuSi, in space group P4/nmm."]}, "run_times": {"this_property": ["r²SCAN DFPT Γ-point phonons with their ground state (12 atoms, 400 k-points): 13 min on 16 vCPUs (AMD EPYC)."]}}